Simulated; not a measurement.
{"formula": "Ag2As2O7", "space_group": "C2/m", "property": "infrared spectrum", "method": {"name": "r²SCAN, from the harmonic vibrations at Γ and the Born charges, with those charges from Berry phases, and with the electronic permittivity in HSE06", "program": "dft", "known_error": "In our tests of r²SCAN on 200 measured infrared and Raman lines of 41 crystals, half of the frequencies were within 1.6% and nine in ten within 7%, soft ones worst, but no intensity was compared with a measurement; none of those tests was on a magnet."}, "notes": ["In our tests HSE06's electronic permittivity was 5% below the measured one in MnO, and 7 to 25% below PBEsol+U's in four oxides.", "By symmetry, the optical modes are 8Ag + 7Bg, seen in Raman spectra alone; and 6Au + 9Bu, seen in infrared spectra alone.", "Only a few kinds of bond are examined in naming a mode's motion, so it may also stretch others.", "The lines are at their harmonic, transverse frequencies, and a negative one is imaginary. Stability away from Γ wasn't calculated. Intensities are areas, averaged over directions and for a mole of the formula as it's written. A relative one has the largest as 100, and is null where symmetry forbids the line. Brackets give the direction of the field that is absorbed. Only the main shares of the kinetic energy are given.", "The remaining notes are on the crystal's structure and ground state.", "r²SCAN can choose the wrong magnetic order, or give one to a crystal that really has none."], "caution": "Some of these results are doubtful; see the notes after them.", "values": {"infrared_active_lines": 15, "strongest_line_cm-1": null, "as_calculated_for_the_unstable_structure": {"strongest_line_cm-1": 818, "its_intensity_km_per_mol": 4183, "total_intensity_km_per_mol": 10056, "highest_polar_longitudinal_frequency_cm-1": 983, "lines": [{"frequency_cm-1": -76, "symmetry": "Au (∥ b)", "relative_intensity": 0, "raman_active": false, "kinetic_energy": "O 91%", "motion": "bends As₂O₇ groups"}, {"frequency_cm-1": -61, "symmetry": "Bu (⊥ b)", "relative_intensity": 1, "raman_active": false, "kinetic_energy": "O 88%", "motion": "bends As₂O₇ groups"}, {"frequency_cm-1": 69, "symmetry": "Bg", "relative_intensity": null, "raman_active": true, "kinetic_energy": "Ag 100%"}, {"frequency_cm-1": 88, "symmetry": "Bu (⊥ b)", "relative_intensity": 1, "raman_active": false, "kinetic_energy": "Ag 49%, O 26%, As 24%"}, {"frequency_cm-1": 93, "symmetry": "Bg", "relative_intensity": null, "raman_active": true, "kinetic_energy": "Ag 69%, As 17%"}, {"frequency_cm-1": 117, "symmetry": "Au (∥ b)", "relative_intensity": 2, "raman_active": false, "kinetic_energy": "O 86%", "motion": "bends As₂O₇ groups"}, {"frequency_cm-1": 128, "symmetry": "Ag", "relative_intensity": null, "raman_active": true, "kinetic_energy": "Ag 51%, As 27%, O 22%"}, {"frequency_cm-1": 137, "symmetry": "Bg", "relative_intensity": null, "raman_active": true, "kinetic_energy": "O 74%, As 22%", "motion": "turns As₂O₇ groups"}, {"frequency_cm-1": 206, "symmetry": "Bu (⊥ b)", "relative_intensity": 6, "raman_active": false, "kinetic_energy": "O 43%, Ag 34%, As 23%"}, {"frequency_cm-1": 218, "symmetry": "Ag", "relative_intensity": null, "raman_active": true, "kinetic_energy": "O 56%, Ag 28%, As 16%"}, {"frequency_cm-1": 251, "symmetry": "Ag", "relative_intensity": null, "raman_active": true, "kinetic_energy": "O 79%, As 16%", "motion": "bends As₂O₇ groups"}, {"frequency_cm-1": 251, "symmetry": "Au (∥ b)", "relative_intensity": 0, "raman_active": false, "kinetic_energy": "O 39%, As 37%, Ag 24%", "motion": "bends As₂O₇ groups"}, {"frequency_cm-1": 253, "symmetry": "Bg", "relative_intensity": null, "raman_active": true, "kinetic_energy": "O 61%, As 29%", "motion": "bends As₂O₇ groups"}, {"frequency_cm-1": 266, "symmetry": "Bu (⊥ b)", "relative_intensity": 2, "raman_active": false, "kinetic_energy": "O 95%", "motion": "bends As₂O₇ groups"}, {"frequency_cm-1": 285, "symmetry": "Bu (⊥ b)", "relative_intensity": 5, "raman_active": false, "kinetic_energy": "O 51%, As 40%", "motion": "bends As₂O₇ groups"}, {"frequency_cm-1": 302, "symmetry": "Ag", "relative_intensity": null, "raman_active": true, "kinetic_energy": "O 54%, As 39%"}, {"frequency_cm-1": 325, "symmetry": "Ag", "relative_intensity": null, "raman_active": true, "kinetic_energy": "O 56%, As 36%", "motion": "bends As₂O₇ groups"}, {"frequency_cm-1": 352, "symmetry": "Bg", "relative_intensity": null, "raman_active": true, "kinetic_energy": "O 78%, Ag 17%", "motion": "stretches Ag–O"}, {"frequency_cm-1": 362, "symmetry": "Au (∥ b)", "relative_intensity": 11, "raman_active": false, "kinetic_energy": "O 89%", "motion": "bends As₂O₇ groups"}, {"frequency_cm-1": 386, "symmetry": "Bu (⊥ b)", "relative_intensity": 15, "raman_active": false, "kinetic_energy": "O 78%", "motion": "bends As₂O₇ groups"}, {"frequency_cm-1": 437, "symmetry": "Bg", "relative_intensity": null, "raman_active": true, "kinetic_energy": "O 93%", "motion": "bends As₂O₇ groups"}, {"frequency_cm-1": 452, "symmetry": "Au (∥ b)", "relative_intensity": 7, "raman_active": false, "kinetic_energy": "O 92%", "motion": "bends As₂O₇ groups"}, {"frequency_cm-1": 454, "symmetry": "Ag", "relative_intensity": null, "raman_active": true, "kinetic_energy": "O 55%, As 45%"}, {"frequency_cm-1": 748, "symmetry": "Bu (⊥ b)", "relative_intensity": 39, "raman_active": false, "kinetic_energy": "O 86%", "motion": "stretches As–O"}, {"frequency_cm-1": 768, "symmetry": "Ag", "relative_intensity": null, "raman_active": true, "kinetic_energy": "O 84%, As 16%", "motion": "stretches As–O antisymmetrically"}, {"frequency_cm-1": 804, "symmetry": "Bu (⊥ b)", "relative_intensity": 30, "raman_active": false, "kinetic_energy": "O 89%", "motion": "stretches As–O"}, {"frequency_cm-1": 818, "symmetry": "Au (∥ b)", "relative_intensity": 100, "raman_active": false, "kinetic_energy": "O 80%, As 20%", "motion": "stretches As–O antisymmetrically"}, {"frequency_cm-1": 834, "symmetry": "Bg", "relative_intensity": null, "raman_active": true, "kinetic_energy": "O 80%, As 20%", "motion": "stretches As–O antisymmetrically"}, {"frequency_cm-1": 854, "symmetry": "Ag", "relative_intensity": null, "raman_active": true, "kinetic_energy": "O 94%", "motion": "stretches As–O symmetrically"}, {"frequency_cm-1": 931, "symmetry": "Bu (⊥ b)", "relative_intensity": 19, "raman_active": false, "kinetic_energy": "O 97%", "motion": "stretches As–O antisymmetrically"}]}}, "structure": {"cell": {"a": 7.48, "b": 8.988, "c": 4.812, "beta": 108.02}, "sites": [["Ag", "4g", 0, 0.3059, 0], ["As", "4i", 0.2061, 0, 0.4104], ["O", "2c", 0, 0, 0.5], ["O", "4i", 0.3799, 0, 0.7362], ["O", "8j", 0.2149, 0.1553, 0.2252]], "relaxed_in": "r²SCAN", "starting_structure": "a calculated one from the Alexandria database"}, "ground_state": {"method": "r²SCAN", "program": "dft", "energy_above_hull_meV_per_atom": 51, "magnetic_order": "antiferromagnetic"}, "notes_on_the_results": {"notes": ["No line or strength counts as a value, since the structure is unstable.", "The Born charges, as means over directions and each element's atoms, are 2.37 for Ag, 4.85 for As and −2.06 for O. A line's dipole needn't follow from the mean Born charges, since their principal values run from 1.53 to 3.17 for Ag, from 3.67 to 5.94 for As and from −4.24 to −0.95 for O.", "An imaginary frequency means that in r²SCAN the crystal would distort along that vibration. Moving the atoms along the vibration at 76i cm⁻¹ would lower the space group to C2.", "The remaining notes are on the crystal's structure and ground state.", "Without a U, the gap in r²SCAN of a compound with moments on an open d shell can be several times too narrow."]}, "run_times": {"this_property": ["r²SCAN finite-difference Γ-point phonons with their ground state (22 atoms, 144 k-points, spin-polarised): 5.2 min on 16 vCPUs (AMD EPYC).", "r²SCAN single point with Berry-phase polarisation, 20 runs (22 atoms, 200 k-points, spin-polarised): 33 to 98 s each on 16 vCPUs, summing to 17 min.", "HSE06 single point (22 atoms, 36 k-points, spin-polarised): 38 s on 16 vCPUs (AMD EPYC).", "HSE06 DFPT permittivity and Born charges with their ground state (22 atoms, 36 k-points, further k-points of its own for the field's response, spin-polarised): 7.9 min on 32 vCPUs (AMD EPYC).", "Together these used 10 vCPU-hours."]}}